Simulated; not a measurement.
{"formula": "MgCN2", "space_group": "P6_3/mmc", "property": "infrared spectrum", "method": {"name": "r²SCAN, from the harmonic vibrations at Γ and the Born charges", "program": "dft", "known_error": "In our tests of r²SCAN on 200 measured infrared and Raman lines of 41 crystals, half of the frequencies were within 1.6% and nine in ten within 7%, soft ones worst, but no intensity was compared with a measurement."}, "notes": ["By symmetry, the optical modes are A1g + E1g + 2E2g, seen in Raman spectra alone; 2A2u + 2E1u, seen in infrared spectra alone; and 2B1g + 2B2u + 2E2u, seen in neither.", "Only a few kinds of bond are examined in naming a mode's motion, so it may also stretch others.", "The lines are at their harmonic, transverse frequencies. Stability away from Γ wasn't calculated. Intensities are areas, averaged over directions and for a mole of the formula as it's written. A relative one has the largest as 100, and is null where symmetry forbids the line. Brackets give the direction of the field that is absorbed. Only the main shares of the kinetic energy are given.", "The remaining notes are on the crystal's structure and ground state.", "The gap in r²SCAN is typically 20 to 30% too narrow, by our tests."], "values": {"infrared_active_lines": 4, "strongest_line_cm-1": 2139, "its_intensity_km_per_mol": 2357, "total_intensity_km_per_mol": 3779, "highest_polar_longitudinal_frequency_cm-1": 2284, "lines": [{"frequency_cm-1": 38, "symmetry": "E2u", "relative_intensity": null, "raman_active": false, "kinetic_energy": "N 58%, Mg 42%", "motion": "turns CN₂ groups"}, {"frequency_cm-1": 234, "symmetry": "E2g", "relative_intensity": null, "raman_active": true, "kinetic_energy": "N 66%, C 34%", "motion": "shifts CN₂ groups"}, {"frequency_cm-1": 252, "symmetry": "E1g", "relative_intensity": null, "raman_active": true, "kinetic_energy": "N 100%", "motion": "turns CN₂ groups"}, {"frequency_cm-1": 304, "symmetry": "E1u (⊥ c)", "relative_intensity": 22, "raman_active": false, "kinetic_energy": "Mg 62%, N 22%, C 17%", "motion": "stretches Mg–N"}, {"frequency_cm-1": 316, "symmetry": "E2u", "relative_intensity": null, "raman_active": false, "kinetic_energy": "Mg 58%, N 42%", "motion": "stretches Mg–N"}, {"frequency_cm-1": 349, "symmetry": "A2u (∥ c)", "relative_intensity": 31, "raman_active": false, "kinetic_energy": "Mg 62%, N 30%", "motion": "stretches Mg–N"}, {"frequency_cm-1": 371, "symmetry": "B1g", "relative_intensity": null, "raman_active": false, "kinetic_energy": "N 69%, C 31%", "motion": "shifts CN₂ groups"}, {"frequency_cm-1": 420, "symmetry": "B2u", "relative_intensity": null, "raman_active": false, "kinetic_energy": "Mg 99%"}, {"frequency_cm-1": 679, "symmetry": "E2g", "relative_intensity": null, "raman_active": true, "kinetic_energy": "C 66%, N 34%", "motion": "bends CN₂ groups"}, {"frequency_cm-1": 680, "symmetry": "E1u (⊥ c)", "relative_intensity": 7, "raman_active": false, "kinetic_energy": "C 65%, N 35%", "motion": "bends CN₂ groups"}, {"frequency_cm-1": 1345, "symmetry": "B2u", "relative_intensity": null, "raman_active": false, "kinetic_energy": "N 99%", "motion": "stretches C–N symmetrically"}, {"frequency_cm-1": 1355, "symmetry": "A1g", "relative_intensity": null, "raman_active": true, "kinetic_energy": "N 100%", "motion": "stretches C–N symmetrically"}, {"frequency_cm-1": 2139, "symmetry": "A2u (∥ c)", "relative_intensity": 100, "raman_active": false, "kinetic_energy": "C 73%, N 26%", "motion": "stretches C–N antisymmetrically"}, {"frequency_cm-1": 2286, "symmetry": "B1g", "relative_intensity": null, "raman_active": false, "kinetic_energy": "C 69%, N 31%", "motion": "stretches C–N antisymmetrically"}]}, "structure": {"cell": {"a": 3.263, "c": 9.421}, "sites": [["Mg", "2a", 0, 0, 0], ["C", "2c", "1/3", "2/3", 0.25], ["N", "4f", "1/3", "2/3", 0.1202]], "relaxed_in": "r²SCAN", "starting_structure": "a calculated one from the Alexandria database"}, "ground_state": {"method": "r²SCAN", "program": "dft", "energy_above_hull_meV_per_atom": 0, "magnetic_order": "none"}, "notes_on_the_results": {"notes": ["The Born charges, as means over directions and each element's atoms, are 2.39 for Mg, 1.32 for C and −1.85 for N. A line's dipole needn't follow from the mean Born charges, since their principal values run from 2.09 to 2.99 for Mg, from 0.10 to 3.76 for C and from −3.38 to −1.09 for N."]}, "run_times": {"this_property": ["r²SCAN DFPT Γ-point phonons, permittivity and Born charges with their ground state (8 atoms, 147 k-points, further k-points of its own for the field's response): 25 s on 4 vCPUs (AMD EPYC)."]}}